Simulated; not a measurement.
{"formula": "CoAl2Cl8", "space_group": "C2/c", "property": "orbital make-up of the electronic states", "method": {"name": "r²SCAN+U+rVV10 (U = 2.3 eV on Co), with Löwdin's projections of the states", "program": "our DFT code", "known_error": "In our tests on eleven compounds of Cr to Ni, VASP's U, which acts on other orbitals than our DFT code's, gave the d states 1 to 9 points more of the valence edge, in one made the lowest empty state another band's, and moved the d states' centre up by up to 0.4 eV and the anion's p down by up to 0.6 in the five where those were compared, while another choice of orbitals often changes a share by 10 to 60% of itself."}, "notes": ["Our DFT code projects the states on free atoms' orbitals, made orthogonal by Löwdin's method, and our own script averages over energy, so counts and shares are approximate.", "A shell's centre is the mean energy of the middle 80% of its filled states, over all its element's atoms, and its marks are the means around their 10% and 90% points. Its count includes its share of the bonds, so a formally empty shell has one too.", "Energies are from the valence-band top, and states are counted down to −12 eV, or −17 for Al 3p and Cl 3p. A shell may have gaps between its marks, so its centre is a mean and needn't be a level. Weight in a distant band can pull a mark far out, and the centre too.", "The U lowers the filled states of the shell that it acts on and raises the empty ones, so these figures depend on its size.", "The shares of the highest filled and the lowest empty state are means over any states that are degenerate with them. Those within 0.3 eV can differ, since a flatter band nearby can outweigh that state.", "The rest of the states lies in shells that aren't named, such as most elements' outer s, or in no orbital, as between the atoms. Most metals' empty p shells aren't projected on, so their neighbours' counts and shares take in part of that weight.", "The remaining notes are on the crystal's structure and ground state.", "In our tests on five chlorides and bromides, the gap in r²SCAN with a U was up to 1.5 eV too narrow.", "r²SCAN+U+rVV10 can choose the wrong magnetic order, or give one to a crystal that really has none."], "caution": "The crystal's structure or ground state is in some doubt; see the notes after the results.", "structure": {"cell": {"a": 16.837, "b": 7.454, "c": 11.563, "beta": 131.39}, "sites": [["Co", "4e", 0, -0.0076, 0.25], ["Al", "8f", 0.089, 0.2528, 0.5347], ["Cl", "8f", 0.0698, 0.2318, 0.1895], ["Cl", "8f", 0.0863, 0.2475, 0.7197], ["Cl", "8f", 0.1556, 0.0084, 0.5254], ["Cl", "8f", 0.1667, 0.4863, 0.5554]], "relaxed_in": "r²SCAN+U+rVV10 (U = 2.3 eV on Co)", "starting_structure": "a calculated one from the Materials Project"}, "values": {"filled_shells": {"Co 3d": {"electrons_per_atom": 7.2, "centre_eV": -2.93, "lower_mark_eV": -4.8, "upper_mark_eV": -0.6}, "Al 3p": {"electrons_per_atom": 1.5, "centre_eV": null, "lower_mark_eV": null, "upper_mark_eV": -1.7}, "Cl 3p": {"electrons_per_atom": 5.5, "centre_eV": -1.76, "lower_mark_eV": -3.9, "upper_mark_eV": -0.3}}, "shares_within_0.3_eV_of_the_valence_band_top_percent": {"Cl 3p": 91, "Co 3d": 8, "Al 3p": 1, "the rest": 1}, "shares_within_0.3_eV_of_the_conduction_band_bottom_percent": {"Co 3d": 94, "Cl 3p": 3, "the rest": 2}, "shares_of_the_highest_filled_state_percent": {"Cl 3p": 90, "Co 3d": 9, "the rest": 1}, "shares_of_the_lowest_empty_state_percent": {"Co 3d": 94, "Cl 3p": 3, "the rest": 2}}, "ground_state": {"method": "r²SCAN+U+rVV10", "program": "our DFT code", "energy_above_hull_meV_per_atom": 28, "magnetic_order": "antiferromagnetic", "kind_of_order_is_decided_in_this_method": false}, "notes_on_the_results": {"notes": ["Part of Al 3p lies far down, among the s bands, which pull its lower mark down to −14.4 eV, and can pull its centre too, which comes out at −7.60 eV, so neither is given as a value.", "The remaining notes are on the crystal's structure and ground state.", "The magnetic order is undecided, since the lowest states are too close to rank with confidence.", "The electrons with a U may settle in several states, and this is the lowest that a search found in this cell."]}, "run_times": {"this_property": ["Our DFT code, r²SCAN+U+rVV10 single point with density of states (22 atoms, 4×4×4 k-mesh, 9×9×9 k-mesh for the density of states, spin-polarised): 8.9 min on 16 vCPUs (AMD EPYC)."]}}